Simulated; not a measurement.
{"formula": "Ba2UMoO6", "space_group": "Fm-3m", "property": "altermagnetism and spin splitting", "method": {"name": "r²SCAN+U (U = 1 eV on uranium and 2.7 eV on Mo)", "program": "dft", "known_error": "Its classing of a given order agreed with a second analysis for all 137 antiferromagnets in our tests, so it is as sure as the calculated order and structure."}, "notes": ["The values leave out spin–orbit coupling.", "The remaining notes are on the crystal's structure and ground state.", "The moments on uranium are the spins alone, without the orbital moment, which opposes the spin and is usually as large or larger. The real moments on uranium, and their order, may be quite different, or they may vanish.", "The gap in r²SCAN+U may be too narrow, but a U on Mo or W can also open a gap in a crystal that is really a metal.", "r²SCAN+U can choose the wrong magnetic order, or give one to a crystal that really has none."], "caution": "The crystal's structure or ground state is in some doubt; see the notes after the results.", "values": {"is_altermagnet": false, "largest_spin_moment_within_a_sphere_μB": 1.68}, "structure": {"cell": {"a": 8.518}, "sites": [["Ba", "8c", 0.25, 0.25, 0.25], ["U", "4a", 0, 0, 0], ["Mo", "4b", 0.5, 0.5, 0.5], ["O", "24e", 0.2516, 0, 0]], "relaxed_in": "r²SCAN+U (U = 1 eV on uranium and 2.7 eV on Mo)", "starting_structure": "a calculated one from the Alexandria database"}, "ground_state": {"method": "r²SCAN+U", "program": "dft", "energy_above_hull_meV_per_atom": 0, "magnetic_order": "antiferromagnetic"}, "notes_on_the_results": {"notes": ["In the calculated order, spins are opposed in 1/3 of the Mo–U pairs at 4.26 Å and in 2/3 of the Mo–Mo pairs at 6.02 Å. The real crystal's pattern can be another.", "It isn't an altermagnet, since a translation takes one spin's atoms to the other's, which makes the two spins' bands the same at every k-point. None of the orders that were searched is one.", "The remaining notes are on the crystal's structure and ground state.", "The lowest calculated mixture of competing phases rests on the fitted energy of Mo, with which that metal's compounds are usually off by 0.1 eV for each of its atoms, and seldom by over 0.3. Alloys and other metal-rich compounds of Mo are left out in r²SCAN+U, and one of them might lower the mixture."]}}